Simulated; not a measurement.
{"formula": "Cr2NbV3(PO4)6", "space_group": "P1", "property": "electric field gradients and quadrupole couplings", "method": {"name": "r²SCAN+U (U = 1 eV on Cr and 1 eV on V)", "program": "dft", "known_error": "In our tests on 74 crystals, none a known magnet or with a U, 83 quadrupole couplings lay typically 10% from the measured ones, but small ones can be far off, and in four salts with nearly degenerate d orbitals Fe's Mössbauer splittings were mostly 1.6 to 3 times too large."}, "notes": ["The gradients are for atoms at rest. Vzz is the tensor's principal value of largest size. A coupling is the size of eQVzz/h, for the isotope's tabulated quadrupole moment Q (Stone, IAEA, INDC(NDS)-0833, 2021). A site's number counts its element's sites in the structure's order.", "The gradients are those of the magnetic state, whose order, uneven filling of the orbitals or slight distortion can give a site a gradient or an asymmetry that the structure's symmetry forbids. Where it makes a site's atoms differ, the largest is given. An NQR line leaves out the hyperfine field of that order, which would split it.", "The remaining notes are on the crystal's structure and ground state.", "In our tests on oxides, the gap in r²SCAN with a U missed measured ones by 0.5 eV on average, and was about as often too wide as too narrow.", "r²SCAN+U can choose the wrong magnetic order, or give one to a crystal that really has none.", "With a U, an order of the d orbitals can distort a crystal far more than it really does."], "caution": "Some of these results are doubtful; see the notes after them.", "structure": {"cell": {"a": 8.475, "b": 8.477, "c": 8.625, "alpha": 91.89, "beta": 117.88, "gamma": 119.31}, "sites": [["Cr", "1a", 0, 0, 0], ["Cr", "1a", 0.0117, 0.5063, 0.5114], ["Nb", "1a", 0.3009, 0.8607, 0.1553], ["V", "1a", 0.2927, 0.3594, 0.6501], ["V", "1a", 0.7274, 0.1488, 0.871], ["V", "1a", 0.7336, 0.6496, 0.3702], ["P", "1a", 0.2219, 0.964, 0.7596], ["P", "1a", 0.2283, 0.4483, 0.9746], ["P", "1a", 0.5038, 0.7491, 0.5513], ["P", "1a", 0.5309, 0.2648, 0.4825], ["P", "1a", 0.7964, 0.5485, 0.0442], ["P", "1a", 0.8139, 0.0488, 0.2625], ["O", "1a", 0.0413, 0.2532, 0.9497], ["O", "1a", 0.0522, 0.7669, 0.6012], ["O", "1a", 0.1822, 0.9443, 0.9233], ["O", "1a", 0.1927, 0.1178, 0.6994], ["O", "1a", 0.2002, 0.4452, 0.786], ["O", "1a", 0.205, 0.6138, 0.0215], ["O", "1a", 0.3159, 0.5901, 0.5594], ["O", "1a", 0.3664, 0.0971, 0.2892], ["O", "1a", 0.392, 0.3174, 0.501], ["O", "1a", 0.3924, 0.8116, 0.3872], ["O", "1a", 0.4397, 0.4929, 0.1327], ["O", "1a", 0.4456, 0.01, 0.8357], ["O", "1a", 0.5797, 0.9933, 0.189], ["O", "1a", 0.5905, 0.5138, 0.885], ["O", "1a", 0.6251, 0.688, 0.5131], ["O", "1a", 0.6388, 0.2021, 0.6346], ["O", "1a", 0.6697, 0.9145, 0.7368], ["O", "1a", 0.7068, 0.4227, 0.459], ["O", "1a", 0.8294, 0.571, 0.2362], ["O", "1a", 0.8347, 0.8951, 0.3305], ["O", "1a", 0.8394, 0.3999, 0.0146], ["O", "1a", 0.8449, 0.0601, 0.1002], ["O", "1a", 0.9701, 0.2442, 0.4197], ["O", "1a", 0.9872, 0.7545, 0.0717]], "relaxed_in": "r²SCAN+U (U = 1 eV on Cr and 1 eV on V)", "starting_structure": "a calculated one from the Materials Project"}, "values": {"sites": {"Cr1": {"Vzz_1e21_V_per_m2": -7.95, "asymmetry": 0.49, "isotope": "53Cr", "quadrupole_coupling_size_MHz": 28.8, "highest_NQR_line_MHz": 15.0}, "Cr2": {"Vzz_1e21_V_per_m2": -8.53, "asymmetry": 0.47, "isotope": "53Cr", "quadrupole_coupling_size_MHz": 30.9, "highest_NQR_line_MHz": 16.0}, "Nb": {"Vzz_1e21_V_per_m2": -7.32, "asymmetry": 0.73, "Vzz_axis": "towards a neighbouring O", "isotope": "93Nb", "quadrupole_coupling_size_MHz": 56.6, "highest_NQR_line_MHz": 9.02}, "V1": {"Vzz_1e21_V_per_m2": -6.22, "asymmetry": 0.95, "isotope": "51V", "quadrupole_coupling_size_MHz": 7.83, "highest_NQR_line_MHz": 1.52}, "V2": {"Vzz_1e21_V_per_m2": -6.57, "asymmetry": 0.8, "isotope": "51V", "quadrupole_coupling_size_MHz": 8.26, "highest_NQR_line_MHz": 1.65}, "V3": {"Vzz_1e21_V_per_m2": 6.29, "asymmetry": 0.89, "isotope": "51V", "quadrupole_coupling_size_MHz": 7.91, "highest_NQR_line_MHz": 1.55}, "P1": {"Vzz_1e21_V_per_m2": 2.89, "asymmetry": 0.3}, "P2": {"Vzz_1e21_V_per_m2": 3.68, "asymmetry": 0.82}, "P3": {"Vzz_1e21_V_per_m2": 3.57, "asymmetry": 0.44}, "P4": {"Vzz_1e21_V_per_m2": 3.02, "asymmetry": 0.35}, "P5": {"Vzz_1e21_V_per_m2": 3.87, "asymmetry": 0.43}, "P6": {"Vzz_1e21_V_per_m2": 3.4, "asymmetry": 0.44}, "O1": {"Vzz_1e21_V_per_m2": 9.71, "asymmetry": 0.76, "isotope": "17O", "quadrupole_coupling_size_MHz": 6.01, "highest_NQR_line_MHz": 1.65}, "O2": {"Vzz_1e21_V_per_m2": 9.8, "asymmetry": 0.61, "isotope": "17O", "quadrupole_coupling_size_MHz": 6.07, "highest_NQR_line_MHz": 1.71}, "O3": {"Vzz_1e21_V_per_m2": 9.53, "asymmetry": 0.67, "isotope": "17O", "quadrupole_coupling_size_MHz": 5.9, "highest_NQR_line_MHz": 1.65}, "O4": {"Vzz_1e21_V_per_m2": 9.87, "asymmetry": 0.19, "isotope": "17O", "quadrupole_coupling_size_MHz": 6.11, "highest_NQR_line_MHz": 1.82}, "O5": {"Vzz_1e21_V_per_m2": 9.25, "asymmetry": 0.37, "isotope": "17O", "quadrupole_coupling_size_MHz": 5.73, "highest_NQR_line_MHz": 1.67}, "O6": {"Vzz_1e21_V_per_m2": 8.72, "asymmetry": 0.07, "isotope": "17O", "quadrupole_coupling_size_MHz": 5.4, "highest_NQR_line_MHz": 1.62}, "O7": {"Vzz_1e21_V_per_m2": 9.59, "asymmetry": 0.73, "isotope": "17O", "quadrupole_coupling_size_MHz": 5.94, "highest_NQR_line_MHz": 1.64}, "O8": {"Vzz_1e21_V_per_m2": 8.91, "asymmetry": 0.23, "isotope": "17O", "quadrupole_coupling_size_MHz": 5.52, "highest_NQR_line_MHz": 1.64}, "O9": {"Vzz_1e21_V_per_m2": 9.7, "asymmetry": 0.12, "isotope": "17O", "quadrupole_coupling_size_MHz": 6.01, "highest_NQR_line_MHz": 1.8}, "O10": {"Vzz_1e21_V_per_m2": 9.56, "asymmetry": 0.24, "isotope": "17O", "quadrupole_coupling_size_MHz": 5.92, "highest_NQR_line_MHz": 1.76}, "O11": {"Vzz_1e21_V_per_m2": 9.96, "asymmetry": 0.21, "isotope": "17O", "quadrupole_coupling_size_MHz": 6.17, "highest_NQR_line_MHz": 1.83}, "O12": {"Vzz_1e21_V_per_m2": 9.67, "asymmetry": 0.07, "isotope": "17O", "quadrupole_coupling_size_MHz": 5.98, "highest_NQR_line_MHz": 1.79}, "O13": {"Vzz_1e21_V_per_m2": 9.48, "asymmetry": 0.06, "isotope": "17O", "quadrupole_coupling_size_MHz": 5.87, "highest_NQR_line_MHz": 1.76}, "O14": {"Vzz_1e21_V_per_m2": 10.1, "asymmetry": 0.12, "isotope": "17O", "quadrupole_coupling_size_MHz": 6.24, "highest_NQR_line_MHz": 1.87}, "O15": {"Vzz_1e21_V_per_m2": 9.85, "asymmetry": 0.11, "isotope": "17O", "quadrupole_coupling_size_MHz": 6.09, "highest_NQR_line_MHz": 1.82}, "O16": {"Vzz_1e21_V_per_m2": 9.8, "asymmetry": 0.1, "isotope": "17O", "quadrupole_coupling_size_MHz": 6.07, "highest_NQR_line_MHz": 1.82}, "O17": {"Vzz_1e21_V_per_m2": 9.43, "asymmetry": 0.37, "isotope": "17O", "quadrupole_coupling_size_MHz": 5.84, "highest_NQR_line_MHz": 1.71}, "O18": {"Vzz_1e21_V_per_m2": 9.63, "asymmetry": 0.65, "isotope": "17O", "quadrupole_coupling_size_MHz": 5.96, "highest_NQR_line_MHz": 1.67}, "O19": {"Vzz_1e21_V_per_m2": 9.48, "asymmetry": 0.22, "isotope": "17O", "quadrupole_coupling_size_MHz": 5.87, "highest_NQR_line_MHz": 1.74}, "O20": {"Vzz_1e21_V_per_m2": 9.78, "asymmetry": 0.14, "isotope": "17O", "quadrupole_coupling_size_MHz": 6.05, "highest_NQR_line_MHz": 1.81}, "O21": {"Vzz_1e21_V_per_m2": 9.6, "asymmetry": 0.23, "isotope": "17O", "quadrupole_coupling_size_MHz": 5.94, "highest_NQR_line_MHz": 1.76}, "O22": {"Vzz_1e21_V_per_m2": 9.8, "asymmetry": 0.68, "isotope": "17O", "quadrupole_coupling_size_MHz": 6.07, "highest_NQR_line_MHz": 1.69}, "O23": {"Vzz_1e21_V_per_m2": 9.74, "asymmetry": 0.67, "isotope": "17O", "quadrupole_coupling_size_MHz": 6.03, "highest_NQR_line_MHz": 1.68}, "O24": {"Vzz_1e21_V_per_m2": 9.33, "asymmetry": 0.65, "isotope": "17O", "quadrupole_coupling_size_MHz": 5.78, "highest_NQR_line_MHz": 1.62}}}, "ground_state": {"method": "r²SCAN+U", "program": "dft", "energy_above_hull_meV_per_atom": 43, "magnetic_order": "ferrimagnetic", "kind_of_order_is_decided_in_this_method": false}, "notes_on_the_results": {"notes": ["By Löwdin's projections, Nb's d orbitals hold 2.93 electrons, and dxy + dx²−y² − (dxz + dyz)/2 − dz² is −0.04, with z along the axis of Vzz. These counts move charge from anions to cations, so they compare only between sites with like neighbours, and to about 0.03 electron. A positive imbalance makes Vzz more positive, but uneven p orbitals, which aren't counted, often outweigh it.", "Where the asymmetry is near 1, Vzz's sign and axis say little.", "The remaining notes are on the crystal's structure and ground state.", "The crystal's relaxation began in space group R3 with 36 atoms in the primitive cell, and didn't keep that symmetry.", "The magnetic order is undecided, since the lowest states are too close to rank with confidence.", "The electrons with a U may settle in several states, and this is the lowest that a search found in this cell."]}, "run_times": {"this_property": ["r²SCAN+U single point with electric field gradients (36 atoms, 120 k-points, spin-polarised): 1.9 min on 16 vCPUs (AMD EPYC).", "r²SCAN+U single point (36 atoms, 120 k-points, spin-polarised): 4.0 min on 16 vCPUs (AMD EPYC).", "Together these used 95 vCPU-minutes."]}}